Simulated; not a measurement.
{"formula": "RbAlS3", "space_group": "Cc", "property": "effective masses", "method": {"name": "r²SCAN+rVV10 without spin–orbit coupling or phonons, as the bare bands' conductivity masses, averaged over each edge's carriers at 300 K", "program": "The DFT code and BoltzTraP2 26.3.1", "known_error": "In our tests against HSE06 with spin–orbit coupling, r²SCAN's mean masses were 8% off for the electrons of 12 semiconductors and 13% off for the holes of nine, which were mostly too light."}, "notes": ["A carrier's mass is the harmonic mean over directions.", "The distance to the next band is the least at one k-point, among the states within 0.1 eV of the edge.", "Coordinates of k are in the reciprocal axes of the conventional cell.", "The remaining notes are on the crystal's structure and ground state.", "The gap in r²SCAN+rVV10 is typically 20 to 30% too narrow, by our tests."], "values": {"electron_mass_mₑ": 2.3, "electron_masses_by_direction_mₑ": {"at 13° from the normal to the ab plane": 1.7, "along b": 2.7, "at 13° from a": 2.9}, "electron_density_of_states_mass_mₑ": 3.6, "effective_density_of_conduction_states_at_300_K_per_cm3": 1.7e+20, "conduction_bottom_at": "near k = (0, 0, 0.33)", "distance_to_the_next_conduction_band_eV": 0.02, "hole_mass_mₑ": 1.8, "hole_masses_by_direction_mₑ": {"along a": 1.4, "along b": 1.6, "normal to the ab plane": 2.8}, "hole_density_of_states_mass_mₑ": 1.8, "effective_density_of_valence_states_at_300_K_per_cm3": 6.2e+19, "valence_top_at": "Γ", "distance_to_the_next_valence_band_eV": 0.26}, "structure": {"cell": {"a": 7.727, "b": 12.08, "c": 6.423, "beta": 116.72}, "sites": [["Rb", "4a", 0, 0.166, 0], ["Al", "4a", 0.0308, 0.4752, 0.6001], ["S", "4a", 0.2084, 0.427, 0.9717], ["S", "4a", 0.2658, 0.0737, 0.5627], ["S", "4a", 0.4032, 0.173, 0.8638]], "relaxed_in": "r²SCAN+rVV10", "starting_structure": "a calculated one from the Alexandria database"}, "ground_state": {"method": "r²SCAN+rVV10", "program": "dft", "energy_above_hull_meV_per_atom": 57, "magnetic_order": "none"}, "run_times": {"this_property": ["r²SCAN+rVV10 single point with band energies, 5 runs (10 atoms, 36 k-points): from 7 s (bands at 69 k-points) to 17 s (bands at 320 k-points) on 16 vCPUs, summing to 53 s.", "r²SCAN+rVV10 single point with band energies, 2 runs (10 atoms, 36 k-points): 5 s (bands at 1 k-point) and 8 s (bands at 30 k-points) on 4 vCPUs (AMD EPYC).", "BoltzTraP2, band interpolation and Boltzmann transport (10 atoms, 4 bands, 614 irreducible k-points): 27 s on 4 vCPUs (Intel Xeon).", "Together these used 17 vCPU-minutes."]}}